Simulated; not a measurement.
{"formula": "MgCrF6", "space_group": "P312", "property": "magnetocrystalline anisotropy and orbital moments", "method": {"name": "r²SCAN with spin–orbit coupling, in the projected form, by second variation", "program": "dft", "known_error": "Our tests hardly cover such a crystal, and so don't give its error. r²SCAN has no unique form for spins that can tilt. On 60 random magnets with small cells, in the DFT code but with older PAW data and coarser k-meshes, the spin–orbit part in its multicollinear form, which we trust less, differed from the projected form's by a median of 21%, and had the other sign for 6. In the projected form, second variation came within 10% of self-consistent runs for 56 of the 58 of those that had both."}, "notes": ["These values belong to the calculated collinear order, which may well not be the real one, and another order would have others.", "In the calculated order, spins are opposed in all of the Cr–Cr pairs at 4.50 Å and in none at 4.78 Å. The real crystal's pattern can be another.", "Spin–orbit coupling is added to the collinear state by second variation. In r²SCAN the spin moments within atomic spheres are Cr ±1.62 μB. This calculation leaves out the U, so its moments and gap differ from the ground state's. Without spin–orbit coupling, and on a rough k-mesh, the gap is about 0.8 eV.", "None of the insulators with first-row d³ or high-spin d⁵ ions that we set against measurement had a measured anisotropy over 0.3 meV per magnetic atom. Where the calculated one was larger, PBE and r²SCAN have differed by as much as a factor of two or three.", "The anisotropy is for 0 K, and includes the dipolar energy. We haven't tested the orbital moments against measurements.", "The remaining notes are on the crystal's structure and ground state.", "In our tests on five chlorides and bromides, the gap in r²SCAN with a U was up to 1.5 eV too narrow. We have tested no fluoride, whose gap may be several eV too narrow.", "r²SCAN+U can choose the wrong magnetic order, or give one to a crystal that really has none."], "caution": "Some of these results are doubtful; see the notes after them.", "values": {"anisotropy_constant_MJ_per_m3": -0.72, "anisotropy_energy_meV_per_magnetic_atom": -0.4, "easy_plane_at_right_angles_to": "c", "direction_is_clear_of_the_known_error": null, "orbital_moments_μB": {"spins along c": {"Cr": -0.021}, "spins along [1 −1 0]": {"Cr": -0.042}}}, "structure": {"cell": {"a": 4.783, "c": 4.504}, "sites": [["Mg", "1a", 0, 0, 0], ["Cr", "1d", "1/3", "2/3", 0.5], ["F", "6l", 0.0294, 0.352, 0.2614]], "relaxed_in": "r²SCAN+U (U = 1 eV on Cr)", "starting_structure": "a calculated one from the Alexandria database"}, "ground_state": {"method": "r²SCAN+U", "program": "dft", "energy_above_hull_meV_per_atom": 21, "magnetic_order": "antiferromagnetic", "kind_of_order_is_decided_in_this_method": false}, "notes_on_the_results": {"notes": ["These values may be far off, even in sign, since it is an insulator whose Cr has 2 of one spin's d orbitals, and none of the other's, over 80% full.", "The spins come out lying in the plane at right angles to c. Along c they cost 0.40 meV per magnetic atom more, so K = −0.72 MJ/m³.", "In meV per magnetic atom, the energy along [1 −1 0] less that along c is made of −0.382 from spin–orbit coupling in second variation and −0.018 from the dipolar fields between the atoms (without a sample's shape). Half the change in each element's spin–orbit energy is Mg +0.000, Cr −0.326, F −0.052. That splits what two elements cause together equally between them, and would add up to the first part if second order were exact.", "Orbital moments are means over a site's atoms, projected on orthogonalised (Löwdin) atomic orbitals, in second variation, and positive where parallel to the atom's spin.", "The dipolar part is summed over the spin density of the run without spin–orbit coupling. It leaves out each atom's field on itself, taking an atom to be all the points that lie nearest to it. With touching spheres as the atoms, it would be −0.022 meV per magnetic atom, in place of −0.018.", "In its projected form, r²SCAN sees the spin density only along the direction that is being tested, so a tilt of the spins away from that direction has no exchange field.", "The finest k-mesh has 864 points, with a smearing of 0.05 eV. The directions are compared by their free energies at that smearing. The PAW data and the cutoff, of 627 eV, are the defaults of the DFT code.", "The remaining notes are on the crystal's structure and ground state.", "The crystal lies 21 meV per atom above another structure of this formula, a measured one (COD 1525281) in space group R-3.", "The magnetic order is undecided, since the lowest states are too close to rank with confidence.", "The gap depends on the order: in r²SCAN+U and on the same k-points, another state, with a net moment of 2.0 μB per formula unit, has a gap that is 0.18 eV narrower."]}, "run_times": {"this_property": ["r²SCAN single point, 2 runs (16 atoms, spin-polarised): 48 s (75 k-points) and 59 s (108 k-points) on 4 vCPUs (Intel Xeon).", "NumPy and SciPy, dipolar sum over the spin density: 28 s on 4 vCPUs (Intel Xeon).", "r²SCAN single point with force-theorem magnetic anisotropy, continued from the converged state (16 atoms, 108 k-points, 864-point k-mesh for the non-self-consistent bands, spin-polarised): 7.5 min on 4 vCPUs (Intel Xeon).", "Together these used 39 vCPU-minutes."]}}